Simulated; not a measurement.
{"formula": "Lu2AlSi2", "space_group": "Immm", "property": "optical response and colour of a metal", "method": {"name": "r²SCAN", "program": "dft", "known_error": "In our tests on 21 metals, its reflectance near 633 nm missed the measured one by 4 percentage points in the median, but by 19 to 28 in copper, TiN and AuAl₂, and in an earlier test by 38 in VN."}, "notes": ["The spectrum is that of independent particles, without local fields or spin–orbit coupling. The free electrons' damping isn't calculated, but taken as 0.1 eV. The transitions between bands are smeared by 0.1 eV, and their lifetimes, which would smooth peaks and dips, are left out.", "A reflectance is a flat surface's at normal incidence, and the colour is that of its mirror reflection in daylight. They and ε are means over polarisations. The film is free-standing and has that mean ε, and the sunlight is AM1.5G. The sphere is far smaller than the wavelength, and a value for a range is a mean over photon energy.", "The lowest plasmon is taken as the first energy at which ε₁ rises through zero with an ε₂ under 2, or under 5 if that zero is sharp. The strongest peak of energy loss can lie far higher. Over 8 eV ε₁ often grazes zero, so the plasmon can be many eV wide, and another zero could have counted. Its energy hasn't been tested against measurement."], "values": {"unscreened_plasma_energy_of_free_electrons_eV": 4.53, "least_unscreened_plasma_energy_over_polarisations_eV": 3.33, "polarisation_of_plasmon_and_onset": "along b", "lowest_plasmon_eV": 16.23, "interband_onset_eV": null, "reflectance_percent": {"450 nm": 50, "550 nm": 50, "633 nm": 52, "650 nm": 52}, "permittivity_at_633_nm": {"ε1": 6.0, "ε2": 21}, "interband_ε2": {"0.5 eV": 21, "0.75 eV": 16, "1 eV": 16, "1.25 eV": 17, "1.5 eV": 20, "2 eV": 20, "3 eV": 17, "5 eV": 10}, "colour_CIELAB": {"L*": 76, "a*": 1, "b*": 0, "C*": 1}, "sunlight_absorbed_by_an_opaque_piece_percent": 48, "daylight_through_a_10_nm_film_percent": 23, "width_of_hyperbolic_range_eV": 0.0, "absorption_of_a_small_sphere_in_water_um2_per_um3": {"400 to 700 nm": 12, "700 to 1350 nm": 5.0}, "mean_interband_ε2_from_800_to_2500_nm": 17}, "structure": {"cell": {"a": 3.999, "b": 5.621, "c": 8.394}, "sites": [["Lu", "4i", 0, 0, 0.2895], ["Al", "2b", 0, 0.5, 0.5], ["Si", "4g", 0, 0.2892, 0]], "relaxed_in": "r²SCAN", "starting_structure": "a measured one from the Crystallography Open Database"}, "ground_state": {"method": "r²SCAN", "program": "dft", "energy_above_hull_meV_per_atom": 0, "magnetic_order": "none"}, "notes_on_the_results": {"notes": ["The free electrons' plasma energy is 4.53 eV (4.1 along a, 5.8 along b and 3.3 along c). The plasmon is given for light polarised along b, where the crystal conducts best. That polarisation's ε₁ first rises through zero at 1.32 eV, but with an ε₂ of 24 that is too damped to count as a plasmon. The lowest zero that is sharp, or has little loss, is the plasmon at 16.23 eV.", "Up to 8 eV, the mean ε₂ of the transitions between bands has a local peak of 21 at 1.7 eV. For light polarised along b, the ε₂ of the transitions between bands is already over 1 at 0.3 eV, the lowest energy that is looked at, so no onset is given. A clear window, in which it stays under 1 just above the plasmon, is looked for only where the plasmon lies under 5 eV.", "At 633 nm, by axis, ε is 11 + 21i along a, −4.1 + 23i along b and 12 + 18i along c. Depending on the polarisation, it reflects 49% along a, 59% along b and 47% along c, a contrast of 12 points.", "The absorption of a small sphere of it in water has no strong, clear peak between 0.5 and 5 eV, but rises to 53 μm² per μm³ by 5 eV. The sphere's plasmon needs ε₁ near −3.5 and a small ε₂.", "From 2.41 eV to 4.12 eV, ε₁ is negative for one polarisation and positive for another, and that is the widest of several such stretches. But to count as hyperbolic it has to be larger in size than ε₂ in both, and no such range is 0.05 eV wide. Within that stretch it comes nearest at 3.00 eV, where ε is 2.4 + 17i along a, −3.4 + 17i along b and 5.2 + 17i along c."]}, "run_times": {"this_property": ["r²SCAN single point with independent-particle optics (5 atoms, 648 k-points, 39 empty bands): 7.0 min on 4 vCPUs (AMD EPYC)."]}}